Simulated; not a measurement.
{"formula": "YSc2Hf", "space_group": "C2/m", "property": "Bader charges", "method": {"name": "r²SCAN, with Bader's analysis of the density", "program": "our DFT code", "known_error": "In our tests on over 100 crystals, our DFT code's and VASP's mean charges of an element differed by 0.01 e in the median, and by about 0.3 e at most, in perchlorates, where our DFT code's match a calculation with all the electrons."}, "notes": ["Sites are numbered by element in the order of the structure's list, and are given only where an element's atoms differ by 0.05 e or more.", "A Bader charge is not an oxidation state: in a salt it's usually smaller, and in an alloy it also counts how the atoms share the space.", "Our own script averages the atoms' charges, and gives any maximum of the density on a bond between two like atoms of a non-metal or metalloid to those atoms.", "Electrons between the atoms, as in an electride, count as an atom's unless the density has a maximum there.", "The values leave out spin–orbit coupling."], "caution": "The crystal's structure or ground state is in some doubt; see the notes after the results.", "values": {"mean_charges_e": {"Y": 0.29, "Sc": 0.88, "Hf": -2.06}, "charges_of_unlike_sites_e": {"Sc1": 0.93, "Sc2": 0.84}, "mean_basin_volumes_Å3": {"Y": 29.6, "Sc": 18.1, "Hf": 39.7}}, "structure": {"cell": {"a": 15.274, "b": 3.321, "c": 8.354, "beta": 95.26}, "sites": [["Y", "4i", 0.1417, 0, 0.4378], ["Sc", "4i", 0.2358, 0, 0.8325], ["Sc", "4i", 0.4573, 0, 0.254], ["Hf", "4i", 0.0904, 0, 0.0629]], "relaxed_in": "r²SCAN", "starting_structure": "a calculated one from the Alexandria database"}, "ground_state": {"method": "r²SCAN", "program": "our DFT code", "energy_above_hull_meV_per_atom": 79, "magnetic_order": "antiferromagnetic", "kind_of_order_is_decided_in_this_method": false}, "notes_on_the_results": {"notes": ["The remaining notes are on the crystal's structure and ground state.", "The magnetic order is undecided, since the lowest states are too close to rank with confidence. DFT often gives a metal weak moments that the real one lacks, so this one's may not be real."]}, "run_times": {"this_property": ["Our DFT code, r²SCAN single point with Bader charges, 2 runs (16 atoms, 240 k-points, spin-polarised): 5.3 to 6.8 min each on 16 vCPUs."]}}